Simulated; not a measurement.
{"formula": "Rb2RhAgH6", "space_group": "P-3m1", "property": "orbital make-up of the electronic states", "method": {"name": "r²SCAN, with Löwdin's projections of the states", "program": "our DFT code", "known_error": "In our tests on 61 crystals, our DFT code and VASP agreed within 0.05 eV on a centre and 1 point on a share nine times in ten, but another choice of orbitals often changes a share by 10 to 60% of itself, and typically moves a centre by 0.1 eV, or by 0.3 for an early metal's d and 0.7 for a metal's p."}, "notes": ["Our DFT code projects the states on free atoms' orbitals, made orthogonal by Löwdin's method, and our own script averages over energy, so counts and shares are approximate.", "A shell's centre is the mean energy of the middle 80% of its filled states, over all its element's atoms, and its marks are the means around their 10% and 90% points. Its count includes its share of the bonds, so a formally empty shell has one too.", "Energies are from the valence-band top, and states are counted down to −12 eV, or −17 for Rb 4p. A shell may have gaps between its marks, so its centre is a mean and needn't be a level. Weight in a distant band can pull a mark far out, and the centre too.", "The shares of the highest filled and the lowest empty state are means over any states that are degenerate with them. Those within 0.3 eV can differ, since a flatter band nearby can outweigh that state.", "These states are calculated without spin–orbit coupling, which would split Rb 4p.", "The remaining notes are on the crystal's structure and ground state.", "The gap in r²SCAN is typically 20 to 30% too narrow, by our tests."], "caution": "Some of these results are doubtful; see the notes after them.", "values": {"filled_shells": {"Rb 4p": {"electrons_per_atom": 6.0, "centre_eV": -10.54, "lower_mark_eV": -10.7, "upper_mark_eV": -10.4}, "Rh 4d": {"electrons_per_atom": 8.4, "centre_eV": -1.66, "lower_mark_eV": -4.7, "upper_mark_eV": -0.4}, "Ag 4d": {"electrons_per_atom": 9.9, "centre_eV": -2.73, "lower_mark_eV": -4.2, "upper_mark_eV": -0.9}, "H 1s": {"electrons_per_atom": 1.3, "centre_eV": -2.79, "lower_mark_eV": -5.2, "upper_mark_eV": -0.4}}, "shares_within_0.3_eV_of_the_valence_band_top_percent": {"H 1s": 55, "Ag 4d": 27, "Rh 4d": 13, "the rest": 5}, "shares_within_0.3_eV_of_the_conduction_band_bottom_percent": {"H 1s": 29, "Rh 4d": 23, "the rest": 47}, "shares_of_the_highest_filled_state_percent": {"H 1s": 68, "Ag 4d": 28, "the rest": 4}, "shares_of_the_lowest_empty_state_percent": {"H 1s": 26, "Rh 4d": 24, "the rest": 50}}, "structure": {"cell": {"a": 5.972, "c": 5.306}, "sites": [["Rb", "2d", "1/3", "2/3", 0.2329], ["Rh", "1a", 0, 0, 0], ["Ag", "1b", 0, 0, 0.5], ["H", "6i", 0.133, 0.867, 0.8205]], "relaxed_in": "r²SCAN", "starting_structure": "a calculated one, made by putting other elements into a structure from the Materials Project or the Crystallography Open Database and relaxing it with the learned potential PET-OMat"}, "ground_state": {"method": "r²SCAN", "program": "our DFT code", "energy_above_hull_meV_per_atom": 7, "magnetic_order": "none"}, "notes_on_the_results": {"notes": ["The highest energy at which Rb 4p holds most of the states is −10.39 eV, and the next band begins 4.30 eV above that.", "The rest of the states lies in shells that aren't named, such as most elements' outer s, or in no orbital, as between the atoms. At the conduction-band bottom it is so large that the named shells are a poor description. Most metals' empty p shells aren't projected on, so their neighbours' counts and shares take in part of that weight."]}, "run_times": {"this_property": ["Our DFT code, r²SCAN single point with density of states (10 atoms, 5×5×5 k-mesh, 11×11×11 k-mesh for the density of states): 8 s on 16 vCPUs (AMD EPYC)."]}}